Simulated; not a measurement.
{"formula": "Y2Mo3O12", "space_group": "P-42_1m", "property": "refractive index and optical absorption", "method": {"name": "r²SCAN by independent particles, moved to HSE06's gap, without excitons, local fields, phonons or spin–orbit coupling", "program": "dft", "known_error": "In our tests on 54 crystals with direct gaps over 1.2 eV, it missed the refractive index measured below the gap by 3% on average, while Abbe numbers were about a quarter too high, and absorption near the edge was often only half the measured."}, "notes": ["The onsets share the error of HSE06's gap. In our tests on 35 oxides of early transition metals to which it gave over 4 eV, HSE06's gap was always wider than the measured one, mostly an edge of absorption, by 1.0 eV on average.", "The remaining notes are on the crystal's structure and ground state.", "A real form can lie above another if it is made at high pressure or temperature. DFT can also misrank two forms, as r²SCAN puts rutile above anatase, and hcp Co above bcc.", "In a wide-gap oxide of Ti, V, Nb, Ta, Mo or W, the gap in r²SCAN is typically 0 to 15% below the measured edge of absorption, by our tests."], "caution": "The crystal's structure or ground state is in some doubt; see the notes after the results.", "structure": {"cell": {"a": 7.366, "c": 10.569}, "sites": [["Y", "4e", 0.1865, 0.6865, 0.2615], ["Mo", "2a", 0, 0, 0], ["Mo", "4e", 0.2069, 0.7069, 0.6444], ["O", "4e", 0.1946, 0.6946, 0.4789], ["O", "4e", 0.3734, 0.8734, 0.6904], ["O", "8f", 0.0045, 0.225, 0.704], ["O", "8f", 0.0407, 0.8095, 0.0967]], "relaxed_in": "r²SCAN", "starting_structure": "a calculated one from the Materials Project"}, "values": {"refractive_index_at_long_wavelengths": 1.9, "electronic_permittivity": 3.62, "refractive_index_at_589_nm": 1.95, "refractive_index_at_589_nm_by_polarisation": {"across c": 1.94, "along c": 1.97}, "birefringence_at_long_wavelengths": 0.027, "birefringence_at_589_nm": 0.031, "abbe_number": 29, "onset_of_direct_absorption_at_1_per_μm_eV": 5.22, "onset_above_band_gap_eV": 0.19, "onset_of_direct_absorption_at_10_per_μm_eV": 5.57, "direct_absorption_at_589_nm_per_μm": 0, "efficiency_of_an_ideal_solar_cell_0.5_μm_thick_by_direct_absorption_percent": 0.0}, "measured": ["Measured: refractive index 2.043 (tetragonal, at 533 nm, along c).", "Measured: refractive index 2.013 (tetragonal, at 667 nm, along c).", "Measured: refractive index 2.031 (tetragonal, at 570 nm, along c)."], "ground_state": {"method": "r²SCAN", "program": "dft", "energy_above_hull_meV_per_atom": 8, "magnetic_order": "none"}, "notes_on_the_results": {"notes": ["Every transition is moved up by 1.05 eV, which makes the least direct gap 5.04 eV, as in HSE06. That is also its band gap, to within 0.02 eV.", "The transition across r²SCAN's least direct gap, at Γ, is forbidden or nearly so: its Kane energy 2|p|²/m is under 0.01 eV. The first transition at that point whose mean Kane energy is 1 eV or more lies 0.78 eV higher.", "The polarisations' onsets lie close together: their spread, from where one reaches 1 per μm to where all do, is 0.08 eV.", "Up to 12 eV, the mean ε₂, smoothed, has peaks of 7.3 at 6.2 eV, 4.3 at 8.2 eV and 4.6 at 9.8 eV.", "The remaining notes are on the crystal's structure and ground state.", "The crystal lies 8 meV per atom above another structure of this formula, one built by analogy with a form of Sm₂Mo₃O₁₂, in space group C2/c."]}, "run_times": {"this_property": ["HSE06 single point with band energies (34 atoms, 8 k-points, bands at 4 k-points): 93 s on 16 vCPUs (AMD EPYC).", "r²SCAN single point with independent-particle optics, 2 runs (34 atoms, 36 k-points): 77 s (1 k-point for the optics, 114 empty bands) and 14 min (166 empty bands) on 4 vCPUs (AMD EPYC).", "Together these used 85 vCPU-minutes."]}}